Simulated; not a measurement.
{"fragment": "ScCp3", "formula": "ScC15H15", "covered_by": "CH3CH(CH2)CH3*, 5 in the cell, or 2.5 a nm²", "abbreviations": {"CH3CH(CH2)CH3": "isobutyl, C4H9", "Cp": "cyclopentadienyl, C5H5"}, "face": "Al₃Sc(111)", "about": "Part of a network of reactions for the thermal atomic layer deposition of Al3Sc on itself. The slab was cut from the crystal at rev-vdW-DF2's lattice (a = 4.094 Å), and is 7.3 Å thick, with its lowest 50% of atoms held and Al and Sc outermost. In rev-vdW-DF2 it had the lowest surface energy of 9 endings of 5 low-index faces that aren't polar, each in its smallest cell, at chemical potentials midway between those of the film's equilibria with its two neighbouring solids. In rev-vdW-DF2's tests of this slab with Cl, CO and an adatom, a finer k-mesh than the energies' moved an energy of adsorption by up to 0.03 eV (2.3%), a wider cell (where the site was the same) by 0.04 eV (2.8%), and more held layers by 0.11 eV (7.6%), where the percentages are of those energies' mean size.", "method": "Plane-wave PAW DFT in our DFT code. rev-vdW-DF2 made the structures and vibrations, from starts that learned potentials proposed, and r²SCAN+rVV10, optB88-vdW and RPBE are single points on those structures. optB88-vdW is close kin to rev-vdW-DF2, so their agreement shows little. RPBE has no dispersion, so it binds large fragments too weakly, to the slab and to each other. A star marks what is adsorbed. Energies are electronic, with no zero-point energy unless they say so. PET-MAD ran with D3 dispersion. The slab is Al84Sc28, with its lowest 56 atoms held, in a cell of 2.03 nm² by 30 Å, with a dipole correction. Its k-mesh is 2×2 shifted for structures and 2×2 shifted for energies, which are extrapolated from a Gaussian smearing of 0.2 eV. Each energy had a search for lower electronic states. rev-vdW-DF2's also tested for a magnet, and the other methods have spin only where it found one. In a bond or a structure the slab's atoms are marked (s) and the layer's (l), and z is from the slab's highest atom under the layer alone. Atoms count as bonded within 1.22 times the sum of their covalent radii plus 0.1 Å, and hollows of different stacking aren't told apart. Wavenumbers are with the slab held still, so by the reduced mass the stretch of a bond to one of its atoms is too low, by up to about half where that atom is much the lighter. The layer is held still too, so the stretch of a heavy atom's bond to one of its light atoms can be several times too low. The layer's copies are spectators, and whatever the equation names is added to them. Every structure has that same count, which stay whole on the slab but are arranged anew, and its energy is taken against the layer alone, as its own search arranged it, which needn't be the lowest way. What is added can squeeze the spectators into the rest of a small cell, which can cost more than on a wide face at this coverage. Only a metal atom that is added, bare or in a complex, may bond to spectators, and not if one of its ligands is their like. Any other bond to one counts as another species, and so as another step. Whether such a layer would form, or last at a process's temperature, isn't tested here.", "the_layer_alone_in_rev-vdW-DF2": {"copies_by_their_bonds": {"C to 1 Al and 1 Sc; H to 1 Sc": 5}}, "known_errors": ["Against 9 binding energies of H, O and small molecules on Ru, Rh and Ir, derived from measurements, the mean absolute error was 0.33 eV (29% of the mean size) in rev-vdW-DF2, 0.49 (43%) in r²SCAN+rVV10, 0.33 (29%) in optB88-vdW and 0.29 (25%) in RPBE. In rev-vdW-DF2, all of them were too strong. RPBE's error is mostly that of NH₃ and two alkanes, which it binds too weakly or not at all. In rev-vdW-DF2, 7 differences between them of over 0.2 eV (0.61 on average) were 25% off, and 100% had the right sign. So rev-vdW-DF2 missed our pass mark (0.2 eV and 25%, with differences under 50% off and 85% right in sign). Trends between faces are barely tested. No measured case had a halogen, a precursor or a large ligand, or was on Mo or a compound.", "In all 26 whole reactions that were checked against tabulated enthalpies (of metal halides, carbonyls and RuO₄), all four methods put the way from the gaseous precursor to the film too far uphill, by a mean 1.6 to 1.9 eV a molecule (47% to 57% of the mean size). Their spread doesn't show this error, and how it's shared among the steps is unknown.", "That check is of clean faces. Among spectators only two values were checked, water's binding among O on Ru and CO's barrier to burning among O on Rh (with 0.44 of a layer, against the measured 0.5), and the mean absolute error was 0.18 eV (20% of the mean size) in rev-vdW-DF2, 0.33 (37%) in r²SCAN+rVV10, 0.18 (21%) in optB88-vdW and 0.27 (30%) in RPBE. These are too few for a pass.", "A lower arrangement may exist. A fragment that is no step's reactant has seldom had such a start.", "Of 161 random states and tops on covered faces, a search twice as long from another seed found one lower by over 0.1 eV for 29 (18%), by 1.12 eV at most, and only a higher one for 25. It found one for 1 of the 2 that had none.", "In 14 random cases with no spin in the narrower cells, VASP's r²SCAN+rVV10 gave the saddles' heights over their two ends within 0.008 eV of this program's on average (1.0% of their mean size), and 0.04 eV at worst."], "search": "The learned potential PET-MAD relaxed 56 starts, and then 32 changes to the lowest. The starts brought the free molecule down onto the layer or into a hole in it, or took its poses from the clean face, so a lower form may lie behind a barrier. Another learned potential relaxed the lowest again. DFT relaxed 5 of the proposed structures.", "reaction": "ScCp3(g) → ScCp3*", "its_energy_eV": {"covered": {"rev-vdW-DF2": -1.54, "r²SCAN+rVV10": -1.51, "optB88-vdW": -1.77, "RPBE": 0.3, "range": "2.07 eV, 162% of their mean size (0.26 eV without RPBE)", "signs": "differ, but only by RPBE's"}, "clean": {"rev-vdW-DF2": -1.47, "r²SCAN+rVV10": -1.48, "optB88-vdW": -1.51, "RPBE": -0.22}}, "rise_from_the_clean_face_eV": {"rev-vdW-DF2": -0.07, "r²SCAN+rVV10": -0.03, "optB88-vdW": -0.26, "RPBE": 0.52, "range": "0.78 eV, 355% of their mean size (0.23 eV without RPBE)", "signs": "differ, but only by RPBE's"}, "in_rev-vdW-DF2": {"bonded": "C to 1 Sc (×5)", "bonded_on_the_clean_face": "C to 1 Sc (×5)", "bonds_to_the_slab_Å": {"C22–Sc(s)": [2.6], "C24–Sc(s)": [2.59], "C26–Sc(s)": [2.54], "C28–Sc(s)": [2.5], "C30–Sc(s)": [2.54]}, "own_bonds_Å": {"Sc1–C2": 2.46, "Sc1–C4": 2.45, "C2–C4": 1.42, "Sc1–C6": 2.47, "C4–C6": 1.42, "Sc1–C8": 2.47, "C6–C8": 1.42, "Sc1–C10": 2.48, "C2–C10": 1.42, "C8–C10": 1.42, "Sc1–C12": 2.46, "Sc1–C14": 2.45, "C12–C14": 1.42, "Sc1–C16": 2.45, "C14–C16": 1.42, "Sc1–C18": 2.49, "C16–C18": 1.42, "Sc1–C20": 2.5, "C12–C20": 1.42, "C18–C20": 1.42, "C22–C24": 1.42, "Sc1–C26": 2.59, "C24–C26": 1.43, "Sc1–C28": 2.47, "C26–C28": 1.45, "C22–C30": 1.42, "C28–C30": 1.43}, "bader_charge_e": -0.25, "bader_charges_e": {"Sc1": 1.67, "C2": -0.15, "C4": -0.17, "C6": -0.13, "C8": -0.17, "C10": -0.14, "C12": -0.17, "C14": -0.14, "C16": -0.17, "C18": -0.16, "C20": -0.15, "C22": -0.14, "C24": -0.14, "C26": -0.29, "C28": -0.34, "C30": -0.16}, "work_function_eV": {"the_layer_alone": 3.83, "with_it": 3.24}, "wavenumbers_cm-1": "26 32 34 50 59 61 83 83 99 115 133 167 211 244 248 250 280 299 312 361 394 562 588 599 604 604 606 675 691 766 768 775 776 785 789 795 804 812 817 830 832 833 833 858 874 876 880 903 961 986 1002 1005 1005 1006 1044 1046 1048 1049 1052 1053 1077 1121 1123 1231 1245 1248 1312 1330 1352 1354 1359 1363 1394 1398 1422 1425 1426 1427 3049 3072 3101 3104 3111 3119 3120 3122 3123 3125 3125 3142 3147 3150 3160", "to_the_nearest_spectators_Å": ["H13–H(l) 2.37", "H31–H(l) 2.37", "H19–H(l) 2.44"], "structure_Å": "Sc1 0.00 0.00 4.76; C2 -1.97 -1.07 5.78; H3 -2.40 -1.95 5.31; C4 -0.94 -1.06 6.76; H5 -0.44 -1.94 7.17; C6 -0.69 0.29 7.11; H7 0.04 0.63 7.84; C8 -1.54 1.11 6.33; H9 -1.59 2.20 6.37; C10 -2.35 0.27 5.52; H11 -3.12 0.60 4.84; C12 2.34 -0.79 4.81; H13 2.54 -1.85 4.87; C14 2.16 0.09 5.91; H15 2.21 -0.19 6.96; C16 1.91 1.39 5.40; H17 1.74 2.29 5.99; C18 1.96 1.32 3.98; H19 1.83 2.15 3.28; C20 2.23 -0.02 3.62; H21 2.34 -0.39 2.60; C22 -2.82 -1.09 2.44; H23 -3.88 -1.35 2.48; C24 -1.74 -2.00 2.54; H25 -1.83 -3.08 2.64; C26 -0.52 -1.26 2.56; H27 0.48 -1.68 2.49; C28 -0.87 0.15 2.46; H29 -0.18 0.97 2.28; C30 -2.30 0.22 2.39; H31 -2.89 1.14 2.40; Sc(s) -1.46 -0.85 0.24; H(l) 4.82 -2.01 4.25; H(l) -1.86 3.27 2.21; H(l) 1.67 4.40 4.21"}, "run_times": ["a search for a fragment's layers with the learned potential PET-MAD (268 atoms): 8,080 s on 16 vCPUs (Intel Xeon).", "anneals by molecular dynamics, and relaxations with a learned potential, and not DFT (177 atoms): 40 s on one shared H100.", "relaxations with a learned potential, and not DFT, 2 runs (177 to 208 atoms): 1 to 4 s each on one shared H100.", "rev-vdW-DF2 relaxation of a slab in our DFT code, 10 runs (177 to 208 atoms): 186 to 1,230 s each on 16 vCPUs (AMD EPYC, Intel Xeon).", "rev-vdW-DF2 single point on a slab in our DFT code, with a search for lower electronic states, 4 runs (177 to 208 atoms): 55 to 556 s each on 16 vCPUs (AMD EPYC, Intel Xeon).", "a search for a fragment's poses with the learned potential PET-MAD (143 atoms): 1,975 s on 16 vCPUs (AMD EPYC).", "a search for a fragment's poses among spectators with the learned potential PET-MAD (208 atoms): 1,163 s on 16 vCPUs (AMD EPYC).", "r²SCAN+rVV10 single point on a slab in our DFT code, with a search for lower electronic states, 2 runs (177 to 208 atoms): 377 to 535 s each on 16 vCPUs (Intel Xeon).", "optB88-vdW single point on a slab in our DFT code, with a search for lower electronic states, 2 runs (177 to 208 atoms): 42 to 98 s each on 16 vCPUs (AMD EPYC, Intel Xeon).", "RPBE single point on a slab in our DFT code, with a search for lower electronic states, 2 runs (177 to 208 atoms): 44 to 54 s each on 16 vCPUs (AMD EPYC, Intel Xeon).", "rev-vdW-DF2 force constants of an adsorbate by finite differences in our DFT code, 6 runs (208 atoms): 998 to 3,629 s each on 16 vCPUs (AMD EPYC, Intel Xeon)."]}